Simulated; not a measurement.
{"formula": "CsLi2ScI6", "space_group": "R-3", "property": "refractive index and optical absorption", "method": {"name": "r²SCAN with spin–orbit coupling, by independent particles, with the shift that would give HSE06's gap without the coupling, and without excitons, local fields or phonons", "program": "dft", "known_error": "In our tests it missed 15 measured gaps of compounds of Tl, Pb or Bi by 0.4 eV on average, mostly too low, and eight refractive indices were 4% too high."}, "notes": ["Each transition is smeared by 0.1 eV, which limits how well an onset is placed.", "The onsets share the error of HSE06's gap. In our tests on 150 semiconductors to which it gave 1 to 4 eV, HSE06 missed the measured gap by 0.3 eV on average, and was up to about 1 eV too narrow in ionic ones.", "The remaining notes are on the crystal's structure and ground state.", "The gap of a halide in r²SCAN+rVV10 is typically 25 to 35% too narrow, by our tests.", "With spin–orbit coupling a gap in r²SCAN+rVV10 is usually too narrow, so it needn't be nearer the real one than the gap without."], "structure": {"cell": {"a": 7.321, "c": 27.101}, "sites": [["Cs", "3a", 0, 0, 0], ["Li", "6c", 0, 0, 0.1669], ["Sc", "3b", 0, 0, 0.5], ["I", "18f", 0.0067, 0.3264, 0.4387]], "relaxed_in": "r²SCAN+rVV10", "starting_structure": "a calculated one from the Alexandria database"}, "values": {"refractive_index_at_long_wavelengths": 1.89, "electronic_permittivity": 3.56, "refractive_index_at_589_nm": 1.96, "refractive_index_at_589_nm_by_polarisation": {"across c": 1.98, "along c": 1.94}, "birefringence_at_long_wavelengths": 0.027, "birefringence_at_589_nm": 0.042, "abbe_number": 14, "onset_of_direct_absorption_at_1_per_μm_eV": 3.28, "onset_above_band_gap_eV": 0.12, "onset_of_direct_absorption_at_10_per_μm_eV": 3.56, "direct_absorption_at_589_nm_per_μm": 0, "efficiency_of_an_ideal_solar_cell_0.5_μm_thick_by_direct_absorption_percent": 2.3}, "ground_state": {"method": "r²SCAN+rVV10", "program": "dft", "energy_above_hull_meV_per_atom": 41, "magnetic_order": "none"}, "notes_on_the_results": {"notes": ["Every transition is moved up by 0.82 eV, which without the coupling would make the least direct gap 3.56 eV, as in HSE06. The coupling narrows r²SCAN's least direct gap by 0.34 eV, to 2.41 eV, which the shift makes 3.23 eV. It narrows r²SCAN's band gap by 0.34 eV, and the same change turns the 3.49 eV in HSE06 into 3.16 eV.", "Some polarisation reaches 1 per μm at 3.25 eV, and at 3.41 eV all of them do, a spread of 0.16 eV. By axis, it is first reached at 3.25 eV across c and 3.41 eV along c.", "Up to 10 eV, the mean ε₂, smoothed by 0.1 eV, has peaks of 2.4 at 4.7 eV, 2.4 at 6.4 eV and 5.5 at 9.0 eV.", "Sunlight (AM1.5G) offers 1.2 mA/cm² above the band gap of 3.16 eV, of which a film 500 nm thick on a mirror, with no reflection at its front, absorbs 0.9 by direct transitions. With only the radiative loss of a perfect absorber with that gap, a film's efficiency would be 2.3%.", "Without the coupling, by the same functional and shift, absorption would reach 1 per μm at 3.56 eV, which is 0.07 eV above its band gap of 3.49 eV; the index at 589 nm would be 1.95; the Abbe number would be 15.6; a film's efficiency would be 1.0%."]}, "run_times": {"this_property": ["r²SCAN single point, 2 runs (10 atoms): 8 s (25 k-points) and 13 s (100 k-points) on 4 vCPUs (Intel Xeon).", "r²SCAN single point with band energies (10 atoms, 25 k-points, bands at 51 k-points): 11 s on 16 vCPUs (Intel Xeon).", "r²SCAN single point with band energies, 2 runs (10 atoms, 25 k-points): 10 s (bands at 15 k-points) and 19 s (bands at 25 k-points) on 4 vCPUs (Intel Xeon).", "HSE06 single point with band energies (10 atoms, 25 k-points, bands at 5 k-points): 39 s on 16 vCPUs (Intel Xeon).", "r²SCAN+SOC single point with band energies (10 atoms, 25 k-points, with a search for the band edges over many further k-points): 15 s on 16 vCPUs (Intel Xeon).", "r²SCAN+SOC single point with independent-particle optics (10 atoms, 36 k-points, 972-point k-mesh for the optics, 278 bands): 7.5 min on 16 vCPUs (Intel Xeon).", "r²SCAN single point with independent-particle optics (10 atoms, 36 k-points, 972-point k-mesh for the optics, 139 bands): 53 s on 16 vCPUs (Intel Xeon).", "r²SCAN single point with independent-particle optics (10 atoms, 49 k-points, 139 bands, k·p interpolation between the k-points): 70 s on 4 vCPUs (Intel Xeon).", "Together these used 2.7 vCPU-hours."]}}